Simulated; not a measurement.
{"property": "core-level binding energies and their shifts (XPS)", "surface": "bare Cu(110)", "species": "What this step leaves on the surface.", "step": "Dissociative adsorption, on bare Cu(110): MoCl₅ dissociates at its bond to Cl", "equation": "MoCl₅ → MoCl₄* + Cl*", "notation": "A star marks what is bound to the surface.", "molecules": ["MoCl₅, molybdenum pentachloride"], "structure_from": "r²SCAN+rVV10 in our DFT code relaxed it, after a search with a learned potential. In that functional the step's energy is -5.97 eV, where a negative one is downhill. That doesn't show that the step occurs, and the product may have lower forms.", "series": ["Core levels after a step on several surfaces: MoCl₅ dissociates at its bond to Cl, changing the surface", "Core levels after a step on bare Cu(110): MCl₅ dissociates at its bond to Cl, changing the central atom M", "Core levels after a step on bare Cu(110): a precursor of Mo dissociates at its bond to Cl, changing the rest of the precursor"], "slab": "The slab was cut from the bulk crystal, with 6 atomic layers. The lowest 2 are held at the bulk's places. Here its cell has 72 Cu, Mo and 5 Cl in all, on 1.08 nm², which makes 0.93 of the added species per nm².", "definition": "A binding energy is the energy that takes one electron out of that atom's core shell, with the other electrons relaxed and the nuclei held, as in the main line of an X-ray photoelectron spectrum (XPS). It counts from the Fermi level. For a shift from a gas, the clean face's work function is added. A shift is this line less the other, so that a positive one is a higher binding energy. Its initial-state part is the change in the depth of the shell's Kohn–Sham level without a hole, and its final-state part is the rest, which is negative where the hole is better screened. Satellites, multiplets and vibrations are left out.", "method": "Plane-wave PAW DFT in VASP 6.6.1, in r²SCAN, RPBE and PBEsol, all on that one structure, with a cutoff of 450 eV, real-space projectors, Gaussian smearing of 0.15 eV, a shifted 4×4 mesh, and the Coulomb kernel cut off across the vacuum. The PAW files are Cu, Mo_sv and Cl_GW. Each energy is the difference of two self-consistent total energies, with and without the hole (ΔSCF). The hole is spherical and has no spin, and the rest of the core is frozen. The runs are spin-polarised, with a free moment. The electron goes to the Fermi level. Our own classical correction, for a charge and its mirror image with the calculated dipole, takes out the repulsion of the hole's periodic images. Charges are Bader's, from critic2, and count the hole's own. They're only a rough guide to a shift, since a hole makes its atom's basin swell, and the border between two atoms of one element moves easily. So a species' gain of Bader electrons overstates what the hole draws from the slab, most of all where its atom is bonded to the surface. A bond here is a distance within about 0.4 Å of the sum of two covalent radii.", "scale": "The calculation gives only differences, so each functional is made to match one measured line of each element, which no shift depends on: Mo 3d5/2 at 227.9 eV from the Fermi level in molybdenum (as given by the X-Ray Data Booklet); Cl 2p3/2 at 207.39 eV in HCl gas (as given by Beach, 1985); Cu 2p3/2 at 932.7 eV from the Fermi level in copper (as given by the X-Ray Data Booklet).", "known_errors": "Our lab check was on faces of metals, clean and with atoms or small molecules. r²SCAN missed 19 measured shifts of the substrate's own top atoms by 0.07 eV on average, or 20% of their mean size (RPBE by 0.06 eV and PBEsol by 0.06 eV), and by 0.1 at most, and had the right sign in 15 of the 15 of 0.2 eV or more. It missed 34 binding energies by 0.20 eV on average, or 0.05% (RPBE by 0.26 eV and PBEsol by 0.27 eV), and by 0.7 at most. In a change of those from one species or surface to another it missed by 0.29 eV, or 23% of the changes' mean size. That met our own marks. It had no case like this one, with such a species on this sort of substrate, so these values' errors may be larger. A transition metal's own line in a compound is less sure: r²SCAN missed 6 measured shifts of Ti, Cr, Fe and Co between gases by 0.45 eV on average, or 18% (HSE06 by 0.30 eV). The scale of Mo is set in a metallic crystal, and carries over to other materials less well. On such scales r²SCAN's binding energies of gases were off from measurements by -0.1 to +0.1 eV for Sn, -1.2 to -0.3 eV for Ti, -1.1 to -0.3 eV for Cr, +0.3 to +0.4 eV for Fe and +0.2 to +0.9 eV for Co (at most 0.3%), and no other element was tested. A distance between such a line and another element's has that error too, and shifts between like compounds should be surer. On the molecules by which we chose the PAW files, r²SCAN's shifts differed on average from those of all-electron PySCF, whose whole core relaxes, by 0.17 eV for Mo (3%; 4 molecules; 0.04 eV in the final-state part alone), 0.09 eV for Cl (3%; 7 molecules; 0.03 eV in the final-state part alone) and 0.09 eV for Cu (16%; 3 molecules; 0.10 eV in the final-state part alone). In tests on Al, Cu or Ru, a line moved by 0.02 eV on average and 0.07 at most with the holes twice as far apart, at the same coverage (6 holes, in PBEsol); by 0.01 eV on average and 0.02 at most with a finer k-mesh (6 holes, in PBEsol); by 0.04 eV on average and 0.14 at most with a cutoff of 600 eV and exact projectors (6 holes, in r²SCAN). At the top of a tall species the holes' distance moved one by 0.11 eV. No thicker slab of a metal was tested. No shift of a surface species from a free molecule was checked against measurements, and such a one also has the error of the face's vacuum level. The lines are for this coverage, and include the field of the species in the other cells. In three PBEsol tests outside metals, a quarter of the coverage moved a line by 0.14 to 0.37 eV, or 14 to 27% of the species' change to the vacuum level. A line also depends on its structure: bonds 0.02 Å shorter moved one molecule's Hf 4f by 0.22 eV.", "substrate": {"about": "Its own lines are of a hole in a supercell of 64 atoms of the bulk crystal, at the slab's calculated lattice. The scales' crystals have lattices of their own, so even a pure metal's line can differ a little from the one that sets its scale.", "binding_energy_eV": {"Cu 2p3/2": {"r²SCAN": 932.8, "RPBE": 932.81, "PBEsol": 932.81}}, "clean_face's_work_function_eV": {"r²SCAN": 4.47, "RPBE": 4.26, "PBEsol": 4.56}, "work_function_with_the_species_in_r²SCAN_eV": 5.06}, "lines": [{"line": "Mo 3d5/2", "atom": "Mo1", "which_is": "Mo in Cl4Mo, bonded to 4 Cl, and to 5 Cu of the surface", "atoms_like_it_with_itself": 1, "bond_lengths_ang": {"Cl": [2.43, 2.43, 2.5, 2.5], "surface Cu": [2.72, 2.72, 2.8, 2.97, 2.97]}, "height_over_the_clean_face's_outermost_heavy_atom_ang": 1.7, "doubt": "The atom has a moment, so its measured line is split by the hole's spin, and this is only about the mean of those parts.", "binding_energy_eV": {"r²SCAN": 228.13, "RPBE": 228.06, "PBEsol": 228.06}, "shifts": [{"from": "free Mo(CO)6's Mo bonded to 6 C", "eV": {"r²SCAN": -2.24, "RPBE": -2.39, "PBEsol": -2.18}, "initial-state_part_in_r²SCAN_eV": 0.59, "final-state_part_in_r²SCAN_eV": -2.83}], "in_r²SCAN": {"bader_charge_without_and_with_the_hole_e": [1.22, 0.95], "species'_gain_of_bader_electrons_with_the_hole": 1.1, "moment_without_and_with_the_hole_muB": [2.39, 2.16], "correction_for_the_hole's_images_already_included_eV": 0.0}}, {"line": "Cl 2p3/2", "atom": "Cl2", "which_is": "Cl, bonded to 2 Cu of the surface", "atoms_like_it_with_itself": 1, "bond_lengths_ang": {"surface Cu": [2.23, 2.23]}, "height_over_the_clean_face's_outermost_heavy_atom_ang": 1.9, "binding_energy_eV": {"r²SCAN": 198.02, "RPBE": 198.08, "PBEsol": 198.1}, "shifts": [{"from": "free HCl's Cl bonded to H", "eV": {"r²SCAN": -4.9, "RPBE": -5.04, "PBEsol": -4.73}, "initial-state_part_in_r²SCAN_eV": -0.83, "final-state_part_in_r²SCAN_eV": -4.07}], "in_r²SCAN": {"bader_charge_without_and_with_the_hole_e": [-0.54, 0.01], "species'_gain_of_bader_electrons_with_the_hole": 0.57, "correction_for_the_hole's_images_already_included_eV": -0.01}}, {"line": "Cl 2p3/2", "atom": "Cl3", "which_is": "Cl in Cl4Mo, bonded to Mo, and to 2 Cu of the surface", "atoms_like_it_with_itself": 2, "bond_lengths_ang": {"Mo": [2.5], "surface Cu": [2.28, 2.45]}, "height_over_the_clean_face's_outermost_heavy_atom_ang": 2.0, "binding_energy_eV": {"r²SCAN": 198.83, "RPBE": 198.87, "PBEsol": 198.9}, "shifts": [{"from": "free HCl's Cl bonded to H", "eV": {"r²SCAN": -4.08, "RPBE": -4.25, "PBEsol": -3.93}, "initial-state_part_in_r²SCAN_eV": 0.04, "final-state_part_in_r²SCAN_eV": -4.12}], "in_r²SCAN": {"bader_charge_without_and_with_the_hole_e": [-0.55, -0.03], "species'_gain_of_bader_electrons_with_the_hole": 0.66, "correction_for_the_hole's_images_already_included_eV": -0.01}}, {"line": "Cl 2p3/2", "atom": "Cl4", "which_is": "Cl in Cl4Mo, bonded to Mo, and to Cu of the surface", "atoms_like_it_with_itself": 2, "bond_lengths_ang": {"Mo": [2.43], "surface Cu": [2.24]}, "height_over_the_clean_face's_outermost_heavy_atom_ang": 2.3, "binding_energy_eV": {"r²SCAN": 198.51, "RPBE": 198.56, "PBEsol": 198.57}, "shifts": [{"from": "free HCl's Cl bonded to H", "eV": {"r²SCAN": -4.4, "RPBE": -4.56, "PBEsol": -4.26}, "initial-state_part_in_r²SCAN_eV": -0.37, "final-state_part_in_r²SCAN_eV": -4.03}], "in_r²SCAN": {"bader_charge_without_and_with_the_hole_e": [-0.56, -0.02], "species'_gain_of_bader_electrons_with_the_hole": 0.65, "correction_for_the_hole's_images_already_included_eV": -0.02}}, {"line": "Cu 2p3/2", "atom": "Cu5", "which_is": "surface Cu bonded to 7 Cu, and to Cl and Mo of the species", "atoms_like_it_with_itself": 4, "bond_lengths_ang": {"Cu": "2.47 to 2.55", "species Cl": [2.24], "species Mo": [2.97]}, "height_over_the_clean_face's_outermost_heavy_atom_ang": 0.1, "binding_energy_eV": {"r²SCAN": 932.56, "RPBE": 932.56, "PBEsol": 932.57}, "shifts": [{"from": "the substrate's own line", "eV": {"r²SCAN": -0.24, "RPBE": -0.25, "PBEsol": -0.24}, "initial-state_part_in_r²SCAN_eV": -0.32, "final-state_part_in_r²SCAN_eV": 0.08}], "in_r²SCAN": {"bader_charge_without_and_with_the_hole_e": [0.17, 0.67], "range_of_the_like_atoms'_initial-state_shifts_from_this_one_eV": [0.0, 0.1], "correction_for_the_hole's_images_already_included_eV": 0.0}}, {"line": "Cu 2p3/2", "atom": "Cu6", "which_is": "surface Cu bonded to 11 Cu, and to Mo of the species", "atoms_like_it_with_itself": 1, "bond_lengths_ang": {"Cu": "2.47 to 2.62", "species Mo": [2.8]}, "height_over_the_clean_face's_outermost_heavy_atom_ang": -1.1, "binding_energy_eV": {"r²SCAN": 932.71, "RPBE": 932.69, "PBEsol": 932.69}, "shifts": [{"from": "the substrate's own line", "eV": {"r²SCAN": -0.1, "RPBE": -0.12, "PBEsol": -0.12}, "initial-state_part_in_r²SCAN_eV": -0.01, "final-state_part_in_r²SCAN_eV": -0.09}], "in_r²SCAN": {"bader_charge_without_and_with_the_hole_e": [-0.02, 0.51], "correction_for_the_hole's_images_already_included_eV": 0.0}}, {"line": "Cu 2p3/2", "atom": "Cu7", "which_is": "surface Cu bonded to 7 Cu, and to Cl of the species", "atoms_like_it_with_itself": 4, "bond_lengths_ang": {"Cu": "2.48 to 2.55", "species Cl": [2.45]}, "height_over_the_clean_face's_outermost_heavy_atom_ang": 0.1, "binding_energy_eV": {"r²SCAN": 932.44, "RPBE": 932.44, "PBEsol": 932.43}, "shifts": [{"from": "the substrate's own line", "eV": {"r²SCAN": -0.36, "RPBE": -0.37, "PBEsol": -0.38}, "initial-state_part_in_r²SCAN_eV": -0.67, "final-state_part_in_r²SCAN_eV": 0.31}], "in_r²SCAN": {"bader_charge_without_and_with_the_hole_e": [0.16, 0.63], "range_of_the_like_atoms'_initial-state_shifts_from_this_one_eV": [0.0, 0.16], "correction_for_the_hole's_images_already_included_eV": 0.0}}], "agreement_of_the_functionals": {"shifts_whose_sign_they_agree_on": 6, "shifts_whose_sign_they_disagree_on": 0, "other_shifts_within_0.1_eV_of_zero_in_one_or_more": 1, "their_mean_span": "0.17 eV, or 7% of the shifts' mean size"}, "clean_face's_top_atoms'_binding_energies_in_r²SCAN_eV": ["Cu bonded to 7 Cu, 0.0 Å deep: 932.38", "Cu bonded to 11 Cu, 1.1 Å deep: 932.71", "Cu bonded to 12 Cu, 2.5 Å deep: 932.77"], "structure": {"about": "In Å, with z along the outward normal. The atoms with lines are numbered, and the rest of the species and the slab's nearest atoms follow.", "cell_ang": [[10.07, 0.0, 0.0], [0.0, 10.681, 0.0], [0.0, 0.0, 19.0]], "atoms": ["Mo1 0.00 0.00 0.00", "Cl2 2.09 -5.34 0.17", "Cl3 1.84 -1.67 0.28", "Cl4 -1.66 1.68 0.59", "Cu5 -1.68 -1.82 -1.64", "Cu6 -0.40 0.00 -2.77", "Cu7 3.35 -1.79 -1.64", "Cl -1.65 -1.68 0.59", "Cl 1.84 1.67 0.28", "Cu 0.81 -5.34 -1.66", "Cu 3.39 -5.34 -1.64", "Cu -1.69 1.81 -1.64", "Cu 0.86 -1.88 -1.77", "Cu 0.86 1.87 -1.77", "Cu 3.35 1.78 -1.64", "Cu -1.67 -1.77 -4.11", "Cu 3.36 -1.78 -4.13", "Cu -2.94 -3.56 -2.88", "Cu 4.61 -3.56 -2.86", "Cu 4.60 0.00 -2.84", "Cu 2.10 0.00 -2.92", "Cu 5.86 -1.79 -1.73", "Cu -2.93 0.00 -2.87", "Cu -0.43 -3.59 -2.92", "Cu 2.12 -3.60 -2.94", "Cu -1.67 1.77 -4.11", "Cu 0.83 -1.79 -4.17", "Cu 0.83 1.78 -4.17", "Cu -0.42 0.00 -5.39", "Cu 5.86 1.78 -1.73", "Cu -1.69 -5.34 -1.75", "Cu 5.88 -1.77 -4.16", "Cu 2.12 3.59 -2.94"]}, "run_times": ["the ground state of a slab in VASP, in PBEsol and then RPBE and then r²SCAN (78 atoms): 5,085 s on 16 vCPUs (Intel Xeon).", "a core hole of a slab in VASP, in PBEsol and then RPBE and then r²SCAN, 7 runs (78 atoms): 4,431 to 5,997 s each on 16 vCPUs (Intel Xeon)."]}